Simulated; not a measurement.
{"formula": "BaMg(CO3)2", "space_group": "R-3", "property": "point defect", "of": {"defect": "Li on Mg's site"}, "method": {"name": "r²SCAN supercell at one k-point, searched from several starting structures in PBEsol, corrected for its size, and set against HSE06's band edges", "program": "VASP 6.6.1, with our DFT code for the band edges and the permittivity, and pydefect 0.10.1 for the correction", "known_error": "Twenty-four acceptors' levels were 0.26 eV from measured ones on average, and mostly too deep, and localised holes were up to 0.8 eV too deep; formation energies were 0.5 eV off for Schottky and Frenkel pairs, nearly all in halides, and a like calculation of neutral oxygen vacancies was 0.8 eV off."}, "notes": ["Charges from +1 to −1 were calculated, in a supercell of 60 atoms whose images lie 9.5 Å apart. There, at one mean-value k-point, away from Γ, VASP relaxed eight defect structures with PBEsol, and then, with r²SCAN, the best at each charge that the defect held. A relaxation stops, often at its first step in the second functional, once it is predicted to gain under 4 meV more in the first or 8 meV in the second, and that gain is counted. One that runs out of steps may have up to 50 meV left. The size correction (after Kumagai and Oba) uses a static permittivity of 9.2 to 12.8 by axis.", "The remaining notes are on the crystal's structure and ground state.", "The gap in r²SCAN is typically 20 to 30% too narrow, by our tests."], "caution": "Some of these results are doubtful; see the notes after them.", "values": {"host_band_gap_eV": 6.25, "stable_charges": [0, -1], "further_charges_may_be_stable": true, "transition_levels": [{"charges": "0/-1", "above_valence_band_eV": 1.44, "below_conduction_band_eV": 4.82, "kind": "hole localised at the defect"}], "formation_energy_with_fermi_level_at_valence_band_top_eV": {"0": 1.06, "-1": 2.5}, "formation_energy_with_fermi_level_in_mid_gap_eV": -0.63, "growth_for_these_energies": {"favours_the_defect": "most", "chemical_potentials_from_elements_at_0_K_eV": {"Li": -3.47, "Mg": -5.86}, "in_equilibrium_with": ["O₂ gas at 1000 K and 1 bar", "solid MgCO₃ from the Materials Project", "solid CO₂ from the Materials Project", "solid Li₂CO₃ from the Materials Project"]}, "unpaired_electrons": {"0": 1, "-1": 0}, "capture_of_a_carrier": {"charge_before": 0, "captures": "electron", "zero_phonon_line_eV": 4.82, "relaxation_energy_eV": 1.3, "mean_phonon_energy_meV": 84, "huang_rhys_factor": null, "classical_barrier_to_nonradiative_capture_eV": 2.37, "emission_peak_if_radiative_eV": 3.52, "emission_width_at_300_K_eV": 0.81}}, "structure": {"cell": {"a": 5.031, "c": 16.669}, "sites": [["Ba", "3a", 0, 0, 0], ["Mg", "3b", 0, 0, 0.5], ["C", "6c", 0, 0, 0.2395], ["O", "18f", 0.0408, 0.4908, 0.9083]], "relaxed_in": "r²SCAN", "starting_structure": "a calculated one from the Alexandria database"}, "ground_state": {"method": "r²SCAN", "program": "our DFT code", "energy_above_hull_meV_per_atom": 2, "magnetic_order": "none"}, "notes_on_the_results": {"notes": ["Aligned by the mean electrostatic potential, HSE06's valence-band top lies 0.90 eV below r²SCAN's, and its conduction-band bottom 0.45 eV above r²SCAN's, whose gap is 4.90 eV with the supercell's settings. Unless it is said below, a deep level stays put while those edges move, so its depth changes by that edge's shift.", "At the level (0/−1) the hole is localised on and around one O (one with 2 Ba, 1 C and 1 Li neighbours). Its energy is taken from the orbital that it empties, in the distorted cell with that orbital filled, since r²SCAN would spread it out, and moves with the valence-band top from r²SCAN to HSE06. It isn't known whether the defect can turn positive, since no starting structure put a second hole into the first one's distortion.", "At a charge of −1, it has 6 O at 2.10 to 2.16 Å, where Mg had 6 O at 2.06 Å. At a charge of 0 the defect has the localised hole. 52% of its orbital is on one O, with 43% in all on two more O nearby. The first O's bond to C, of 1.28 Å, hardly changes, its bond to Li, of 2.16 Å, lengthens by 0.06 Å, and its 2 bonds to Ba, of 2.80 to 2.93 Å, lengthen by between 0.20 and 0.34 Å. The O moves 0.21 Å relative to those neighbours.", "These energies put the crystal 2 meV per atom above its competing phases of other formulas, which is within the functional's error, so it is taken as level with them, which narrows the chemical potentials' range or fixes them.", "At a charge of 0 the defect can capture an electron from the conduction-band bottom, which frees 4.82 eV. The atoms then move, by 4.9 amu^½ Å in mass-weighted distance, and give 1.30 eV to phonons, so the emission peaks at 3.52 eV. Of that relaxation, 0.56 eV is the correction for the cell's size, mostly for the ions' polarisation beyond it. The motion and its forces are only those within the cell. By the forces that set off that motion, the phonons' mean energy is 84 meV, and so the Huang–Rhys factor is 16. That makes the band 0.78 eV wide at half its height in the cold, and 0.81 eV at 300 K. The two states' parabolas cross 2.4 eV up, which is the classical barrier to capture without light. Any error in HSE06's gap passes into these energies. Stiff modes rule the phonons' mean energy, and far softer ones the atoms' motion, so that Huang–Rhys factor can't be trusted. The electron is taken from its band's edge, though by this method it first traps itself in this crystal, by 1.62 eV, which would lower the zero-phonon line by as much. In our tests in GaN, this method's emission peaks were 0.15 to 0.9 eV too low.", "By this method a hole also traps itself in the perfect crystal, by 0.81 eV, so no more than the rest of its depth binds it to the defect.", "O₂ is taken as no richer than at 1000 K and 1 bar, and all else is at 0 K. With the Fermi level less than 3.76 eV below the conduction-band bottom its energy is below zero, so it would form until it had pushed the Fermi level back.", "Only the nearest neighbours are listed, so longer bonds may be left out. HSE06 often makes so wide a gap too narrow, by a few tenths of an eV or, in the widest, by over 2 eV, so levels may lie further from one edge or both than is given, and one just inside the true gap may be missed. The edges' error also passes into the formation energies of charged states, and of those with a shallow or localised carrier.", "Another form of this crystal is 1 meV per atom lower, so this one may be unstable to a distortion that this supercell can't hold."]}, "run_times": {"this_property": ["Our DFT code, r²SCAN single point, 2 runs (10 atoms): 4 s (81 k-points) and 7 s (320 k-points) on 4 vCPUs (Intel Xeon).", "Our DFT code, HSE06 single point (10 atoms, 50 k-points): 8 s on 16 vCPUs (AMD EPYC).", "Our DFT code, r²SCAN single point with band energies (10 atoms, 196 k-points, bands at 4 k-points): 7 s on 4 vCPUs (Intel Xeon).", "Our DFT code, r²SCAN DFPT Γ-point phonons, permittivity and Born charges with their ground state (10 atoms, 81 k-points, further k-points of its own for the field's response): 10 s on 16 vCPUs (AMD EPYC).", "pydefect, finite-size charge corrections, 12 runs: 2 to 4 s each on 4 vCPUs (AMD EPYC), summing to 33 s.", "Its runs, timed or not, include those on the perfect crystal, and any on an element, but not those behind its hull of competing phases."]}}